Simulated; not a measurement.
{"property": "energy of a planar fault in a random alloy", "host": "Cu", "host_structure": "fcc", "alloy": "Cu(1−x)Pt(x) at x = 0.5", "fault": "intrinsic stacking fault on (1 1 1)", "series": ["The intrinsic stacking fault on (1 1 1) in fcc Cu(1−x)Pt(x)"], "definition": "The energy is the excess over the same cell before it slips, for each unit of area. It's the mean over six planes, each slipped in turn, with no atoms changing places, and so with no segregation. The alloy is taken as random, in the host's structure, and needn't be stable so.", "method": "r²SCAN, with plane waves and PAW, in a leaning periodic cell of 72 atoms with no vacuum, and one fault in its 13 Å. The cell is a special quasirandom one of our own making, with as many guests in each plane, annealed so that their pairs, and the changes in those on slipping, are near a random alloy's. Its volume and atoms were relaxed. After each slip the atoms and the cell's height relaxed again. The plane waves faded out smoothly about a cutoff of 570 eV, with Gaussian smearing of 0.2 eV, and energies are taken to zero width. It was relaxed on 3×3×2 k-points, and its energy is on 6×6×4. The DFT code's search for lower electronic states ran on each final structure, on the coarser mesh, and included magnetic ones. PBEsol and RPBE repeated every slip as single points on r²SCAN's structures, at 360 and 360 eV. The structures were scaled by 0.997 for PBEsol and 1.027 for RPBE, which brings the pure host to that functional's own volume. There is no spin–orbit coupling, and no vibration or temperature. r²SCAN took 3 such cells, from different seeds, and the energy is their mean. The other methods took the first alone, and add r²SCAN's change from that to the mean. The details below are the first's.", "known_errors": "The changes from the pure host missed their check against six measured alloys, of Cu, Ag, Ni and Ge. All fell, as measured, but five fell too far, and the median error was 91% (19 mJ/m²). In Cu that can take the energy below zero, where the measured ones stay positive. The one semiconductor was GeSi, whose measured change is within its own error. Real alloys needn't be random. Denser k-meshes moved three metallic alloys' energies by about 2 mJ/m² or less, which is up to a third of a small one. Six pure metals in this short cell were within 3 mJ/m² of their own records, which is 16% for Ag. Dilute cells from different seeds can be alike, and then understate the error. ", "fault_energy_mJ_per_m2": {"r2SCAN": 140, "PBEsol": 141, "RPBE": 124}, "agreement": "The methods agree on the sign. They span 17, or 13% of their mean size.", "by_cell_r2SCAN_mJ_per_m2": [134, 158, 127], "by_slip_mJ_per_m2": {"r2SCAN": [160, 120, 147, 120, 132, 125], "PBEsol": [156, 125, 148, 125, 132, 127], "RPBE": [138, 110, 121, 107, 119, 111]}, "standard_deviation_of_single_slips_r2SCAN_mJ_per_m2": 16.3, "at_the_fault_r2SCAN": {"on_the_coarser_mesh_mJ_per_m2": 137, "expansion_along_the_normal_ang": 0.04, "bonds_across_a_plane": {"Cu–Cu": {"count": 9.0, "mean_ang": 2.667}, "Cu–Pt": {"count": 18.0, "mean_ang": 2.683}, "Pt–Pt": {"count": 9.0, "mean_ang": 2.744}}}, "before_the_slip_r2SCAN": {"a_ang": 3.786, "a_over_the_host's": 1.0588, "bonds_in_the_cell": {"Cu–Cu": {"count": 108.0, "mean_ang": 2.645}, "Cu–Pt": {"count": 216.0, "mean_ang": 2.67}, "Pt–Pt": {"count": 108.0, "mean_ang": 2.728}}, "mean_bader_charges_e": {"Cu": 0.3, "Pt": -0.3}, "cell_ang": [[8.031, -4.637, 0.0], [0.0, 9.273, 0.0], [0.0, 0.0, 13.115]], "atoms_ang": ["Cu 1.301 0.774 1.127", "Pt 2.555 3.023 1.095", "Pt 4.004 0.744 1.006", "Pt 5.317 3.144 1.048", "Cu 6.663 0.720 1.103", "Pt -0.012 7.739 1.113", "Pt 1.271 5.365 1.160", "Pt 2.659 -1.546 1.076", "Cu 4.017 5.430 1.075", "Cu 5.362 -1.531 1.080", "Cu 6.720 -3.836 1.106", "Cu -0.070 3.053 1.149", "Cu 2.632 1.518 3.252", "Pt 3.942 3.871 3.290", "Pt 5.422 1.524 3.274", "Pt 6.792 3.907 3.323", "Cu -0.007 6.205 3.300", "Cu 1.340 -0.727 3.333", "Pt 2.591 6.195 3.387", "Pt 3.977 -0.750 3.302", "Pt 5.391 -3.048 3.187", "Cu 6.723 -0.772 3.230", "Cu 0.037 1.565 3.222", "Cu 1.276 3.818 3.267", "Cu 0.071 -0.053 5.479", "Pt 1.345 2.218 5.379", "Cu 2.647 -0.056 5.494", "Pt 3.994 2.255 5.475", "Pt 5.327 -0.024 5.542", "Cu 6.759 2.326 5.488", "Pt 0.035 4.713 5.377", "Cu 1.330 7.027 5.481", "Cu 2.668 4.648 5.481", "Cu 3.971 -2.290 5.497", "Pt 5.372 4.642 5.477", "Pt 6.711 -2.304 5.418", "Cu 1.397 0.712 7.616", "Pt 2.719 3.034 7.675", "Cu 3.993 0.711 7.679", "Pt 5.429 3.046 7.682", "Cu 6.690 0.775 7.645", "Cu 0.063 7.758 7.606", "Pt 1.371 5.527 7.599", "Cu 2.713 -1.495 7.611", "Pt 4.030 5.512 7.701", "Cu 5.317 -1.526 7.662", "Pt 6.745 -3.895 7.669", "Pt 0.003 3.105 7.644", "Cu 2.681 1.530 9.857", "Cu 4.063 3.890 9.861", "Pt 5.231 1.533 9.856", "Cu 6.681 3.884 9.849", "Pt -0.023 6.246 9.803", "Pt 1.456 -0.778 9.786", "Cu 2.696 6.197 9.834", "Cu 4.014 -0.790 9.772", "Cu 5.339 -3.110 9.858", "Pt 6.606 -0.800 9.833", "Pt 0.033 1.517 9.852", "Pt 1.412 3.866 9.846", "Pt 0.058 0.021 12.044", "Cu 1.360 2.296 12.029", "Cu 2.704 0.029 11.977", "Cu 3.959 2.295 11.997", "Cu 5.319 -0.012 12.015", "Pt 6.630 2.324 12.010", "Pt -0.013 4.608 12.083", "Cu 1.349 6.957 11.998", "Pt 2.754 4.612 12.016", "Pt 4.000 -2.278 11.947", "Cu 5.356 4.655 11.998", "Pt 6.660 -2.343 12.124"]}, "run_times": ["r²SCAN relaxation of the perfect crystal, in the DFT code (1 atoms): 12 s on 8 vCPUs (AMD EPYC).", "r²SCAN relaxation and single point of the perfect alloy, in the DFT code, 3 runs (72 atoms): 1,100 to 1,356 s each on 16 vCPUs (AMD EPYC).", "r²SCAN relaxation and single point of the alloy, slipped on one plane, in the DFT code, 18 runs (72 atoms): 796 to 1,012 s each on 16 vCPUs (AMD EPYC).", "PBEsol search for the perfect crystal's volume, in the DFT code (1 atoms): 4 s on 8 vCPUs (AMD EPYC).", "PBEsol single points on r²SCAN's structures, in the DFT code, 7 runs (72 atoms): 188 to 248 s each on 16 vCPUs (AMD EPYC).", "RPBE search for the perfect crystal's volume, in the DFT code (1 atoms): 6 s on 8 vCPUs (AMD EPYC).", "RPBE single points on r²SCAN's structures, in the DFT code, 7 runs (72 atoms): 191 to 303 s each on 16 vCPUs (AMD EPYC)."]}